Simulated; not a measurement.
{"formula": "Pd2Ge", "space_group": "P-62m", "property": "relaxed structure and ground state", "method": {"name": "vdW-DF2", "program": "VASP 6.6.1", "in_general": "The crystal is relaxed with density functional theory in VASP, a plane-wave PAW code, using vdW-DF2, a nonlocal van der Waals functional, with spin. DFT starts from a learned potential's guess (PET-MAD or PET-OMat) where that lies near the starting structure, and from the starting structure too where the guess goes far. A few collinear magnetic orders are tried wherever a moment survives, and the relaxation keeps the starting symmetry unless such an order lowers it. All this is at 0 K, for perfectly ordered crystals, without zero-point energy, spin–orbit coupling or a Hubbard U. VASP gives the energies, forces and stresses, and our own optimiser moves the atoms and the cell, with the stress corrected for the finite cutoff."}, "values": {"volume_Å3_per_atom": 17.25, "density_g_per_cm3": 9.16, "formation_energy_eV_per_atom": -0.336, "band_gap_eV": 0.0, "magnetic_order": "none"}, "structure": {"cell": {"a": 6.968, "c": 3.692}, "sites": [["Pd", "3f", 0.3918, 0, 0], ["Pd", "3g", 0.7312, 0, 0.5], ["Ge", "1a", 0, 0, 0], ["Ge", "2d", "1/3", "2/3", 0.5]], "relaxed_in": "vdW-DF2", "starting_structure": "a calculated one from the Materials Project", "before_relaxation": {"space_group": "P-62m", "cell": {"a": 6.693, "c": 3.498}, "sites": [["Pd", "3f", 0.3936, 0, 0], ["Pd", "3g", 0.7334, 0, 0.5], ["Ge", "1a", 0, 0, 0], ["Ge", "2d", "1/3", "2/3", 0.5]]}}, "notes_on_the_results": {"notes": ["Relaxed Pd₂Ge: space group P-62m, 9 atoms in the primitive cell, 17.25 Å³ per atom, 9.16 g/cm³", "Neighbours: Pd1 has 5 Ge (1 at 2.73 and 4 at 2.83 Å) and 6 Pd (2 at 3.00 and 4 at 3.04 Å). Pd2 has 4 Ge (2 at 2.58 and 2 at 2.63 Å) and 6 Pd (2 at 3.00 and 4 at 3.04 Å). Ge1 has 9 Pd (6 at 2.63 and 3 at 2.73 Å) [tricapped trigonal prism]. Ge2 has 9 Pd (3 at 2.58 and 6 at 2.83 Å). The shortest Ge–Ge distance is 3.69 Å.", "Formation energy: −0.336 eV per atom, from fcc Pd (space group Fm-3m, ferromagnetic in vdW-DF2, unlike the real metal) and Ge (space group Fd-3m).", "Magnetism: no moments. No lower state came from starting with parallel spins.", "Band gap (vdW-DF2): none, so it is a metal. Its electrons could fill whole bands, but these overlap the next by at least 1.61 eV. The density of states at the Fermi level, averaged over about 0.1 eV, is 0.26 per eV per atom."]}, "run_times": {"this_calculation": ["VASP, vdW-DF2 single point, 4 runs (9 atoms): from 66 s (45 k-points, spin-polarised, light settings) to 2.6 min (396 k-points) on 16 vCPUs, summing to 6.8 min.", "The learned potential PET-OMat, finite-difference Hessian to precondition DFT's relaxation (9 atoms): 12 s on 4 vCPUs (AMD EPYC).", "VASP, vdW-DF2 relaxation (9 atoms, 200 k-points, 5 steps): 6.6 min on 16 vCPUs (AMD EPYC).", "VASP, vdW-DF2 single point with band energies (9 atoms, 396 k-points, bands at 88 k-points): 4.3 min on 16 vCPUs (AMD EPYC).", "Together these used 4.7 vCPU-hours."]}}